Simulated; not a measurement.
{"formula": "Co6RhIr", "space_group": "P-6m2", "property": "band gap", "method": {"name": "HSE06, without phonons or spin–orbit coupling", "program": "dft", "known_error": "In our tests HSE06 closed several narrow gaps, of up to 0.3 eV, and an optical one of 0.75 eV. A zero can also be false where the real crystal has a lower symmetry."}, "notes": ["The remaining notes are on the crystal's structure and ground state.", "r²SCAN puts the magnetic metals Cr, Fe and Co too low in energy beside many of their compounds, so one that has been made can seem unstable, most of all where that element is among its competing phases.", "The magnetic orders were compared without spin–orbit coupling, which is strong on Rh and Ir, and can change which is lowest.", "r²SCAN can give a metal moments that are too large, or that the real one lacks, and can choose the wrong order."], "values": {"band_gap_eV": 0.0}, "structure": {"cell": {"a": 5.136, "c": 4.103}, "sites": [["Co", "3j", 0.5052, 0.4948, 0], ["Co", "3k", 0.8286, 0.1714, 0.5], ["Rh", "1a", 0, 0, 0], ["Ir", "1d", "1/3", "2/3", 0.5]], "relaxed_in": "r²SCAN", "starting_structure": "a calculated one from the Alexandria database"}, "ground_state": {"method": "r²SCAN", "program": "dft", "energy_above_hull_meV_per_atom": 14, "band_gap_eV": 0.0, "band_gap_with_spin_orbit_eV": 0.0, "magnetic_order": "ferromagnetic"}, "notes_on_the_results": {"notes": ["Neither spin has a gap at the Fermi level in HSE06.", "HSE06's result is from a start with a U on the d or f orbitals (but none in the result), which ends 53 meV per atom below the usual start, with no atom moved."]}, "run_times": {"this_property": ["HSE06 single point with band energies (8 atoms, 189 k-points, bands at 10 k-points, spin-polarised): 8.8 min on 16 vCPUs (AMD EPYC).", "HSE06 single point (8 atoms, 189 k-points, spin-polarised): 52 s on 16 vCPUs (AMD EPYC).", "HSE06 single point with band energies (8 atoms, 189 k-points, bands at 10 k-points, spin-polarised): 1.8 min on 16 vCPUs (AMD EPYC).", "Together these used 3.1 vCPU-hours."]}}